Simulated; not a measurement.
{"formula": "Sc2MgGa2", "space_group": "P4/mbm", "property": "core-level shift in X-ray photoemission", "of": {"line": "Sc 2p", "reference": "scandium, in space group 194"}, "method": {"name": "r²SCAN without spin–orbit coupling, with a core electron lifted to the Fermi level on one atom in a supercell of 40 atoms, and the valence electrons relaxed (ΔSCF). Our own script subtracts the reference crystal's result", "program": "VASP 6.6.1", "known_error": "In our tests on 43 lines of metals it missed the measured shifts by 0.3 eV on average, and Pd's and Pt's in intermetallics were about 0.6 too high."}, "notes": ["A positive shift is a higher binding energy than the reference's. The initial-state part is from the level's depth in the ground state, and the screening part is positive where the hole is screened less well than in the reference. Satellites, vibrations and surfaces are left out.", "The level's depth is from the crystal's own cell, and the screening part from two runs of the supercell with the same settings, with the hole and without. There the hole's atom is a species of its own, and the others may have softer PAW files.", "The reference was calculated at its measured structure."], "values": {"binding_energy_from_the_fermi_level_eV": 398.58, "binding_energy_shift_eV": 0.28, "initial_state_part_eV": 0.2, "screening_part_eV": 0.08, "counted_from": "the Fermi level", "reference_counted_from": "the Fermi level"}, "structure": {"cell": {"a": 7.135, "c": 3.907}, "sites": [["Sc", "4g", 0.1732, 0.6732, 0], ["Mg", "2b", 0, 0, 0.5], ["Ga", "4h", 0.3754, 0.8754, 0.5]], "relaxed_in": "r²SCAN", "starting_structure": "a measured one from the Crystallography Open Database"}, "ground_state": {"method": "r²SCAN", "program": "our DFT code", "energy_above_hull_meV_per_atom": 0, "magnetic_order": "none"}, "run_times": {"this_property": ["VASP, r²SCAN ground state with its core levels, 2 runs: 26 s (2 atoms, 5,200 k-points) and 2.8 min (10 atoms, 448 k-points) on 16 vCPUs (AMD EPYC).", "VASP, r²SCAN ΔSCF core-level binding energy from a ground state and a core-hole run, 2 runs: 7.2 min (40 atoms, 3×3×3 k-mesh) and 11 min (36 atoms, 48 k-points) on 16 vCPUs (Intel Xeon).", "Together these used 5.7 vCPU-hours.", "Its runs, timed or not, include those on its reference."]}}